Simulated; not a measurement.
{"formula": "Ni6ZnAl8", "space_group": "R-3", "property": "orbital make-up of the electronic states", "method": {"name": "r²SCAN, with Löwdin's projections of the states", "program": "our DFT code", "known_error": "In our tests on 61 crystals, our DFT code and VASP agreed within 0.05 eV on a centre and 1 point on a share nine times in ten, but another choice of orbitals often changes a share by 10 to 60% of itself, and typically moves a centre by 0.1 eV, or by 0.3 for an early metal's d and 0.7 for a metal's p."}, "notes": ["Our DFT code projects the states on free atoms' orbitals, made orthogonal by Löwdin's method, and our own script averages over energy, so counts and shares are approximate.", "A shell's centre is the mean energy of the middle 80% of its filled states, over all its element's atoms, and its marks are the means around their 10% and 90% points. Its count includes its share of the bonds, so a formally empty shell has one too.", "In our tests against measurement (in arXiv:1505.05245 and arXiv:2007.11150), r²SCAN put the d states of Zn and Cd 1.6 to 3.2 eV too high.", "Energies are from the Fermi level, and states are counted down to −12 eV, or −17 for Zn 3d and Al 3p. A shell may have gaps between its marks, so its centre is a mean and needn't be a level. Weight in a distant band can pull a mark far out, and the centre too.", "Densities of states are of both spins, and are converged to about 5%, except beside narrow peaks and in dips. Those at the Fermi level are averaged over about 0.1 eV, so beside a steep edge they take in its tail.", "The rest of the states lies in shells that aren't named, such as most elements' outer s, or in no orbital, as between the atoms. Most metals' empty p shells aren't projected on, so their neighbours' counts and shares take in part of that weight."], "values": {"filled_shells": {"Ni 3d": {"electrons_per_atom": 8.9, "centre_eV": -2.25, "lower_mark_eV": -3.8, "upper_mark_eV": -1.2}, "Zn 3d": {"electrons_per_atom": 9.9, "centre_eV": -7.3, "lower_mark_eV": -7.5, "upper_mark_eV": -6.5}, "Al 3p": {"electrons_per_atom": 2.3, "centre_eV": -3.71, "lower_mark_eV": -7.7, "upper_mark_eV": -0.8}}, "states_at_the_fermi_level_per_eV_per_atom": 0.26, "mean_states_per_eV_per_atom_in_ranges_from_the_fermi_level": {"−1.5 to 0 eV": 0.57, "−0.3 to 0 eV": 0.31, "0 to 0.3 eV": 0.26, "0 to 1.5 eV": 0.22}, "shares_at_the_fermi_level_percent": {"Al 3p": 42, "Ni 3d": 40, "the rest": 18}, "states_at_the_fermi_level_per_eV_per_atom_of_its_element": {"Ni 3d": 0.26, "Zn 3d": 0.016, "Al 3p": 0.2}}, "structure": {"cell": {"a": 6.931, "c": 14.621}, "sites": [["Ni", "18f", 0.0003, 0.3353, 0.9507], ["Zn", "3a", 0, 0, 0], ["Al", "6c", 0, 0, 0.3331], ["Al", "18f", 0.001, 0.3319, 0.1168]], "relaxed_in": "r²SCAN", "starting_structure": "a calculated one from the Alexandria database"}, "ground_state": {"method": "r²SCAN", "program": "our DFT code", "energy_above_hull_meV_per_atom": 33, "magnetic_order": "none"}, "notes_on_the_results": {"notes": ["Within 1.5 eV of the Fermi level the density of states, per eV and atom and averaged over about 0.1 eV, is highest (1.39) at the lower end of that range. Within 1.5 eV of the Fermi level it is lowest (0.19) at +1.25 eV."]}, "run_times": {"this_property": ["Our DFT code, r²SCAN single point with density of states (15 atoms, 7×7×7 k-mesh, 12×12×12 k-mesh for the density of states): 33 s on 16 vCPUs (AMD EPYC)."]}}